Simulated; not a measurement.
{"formula": "RbY(TeO3)2", "space_group": "Pnma", "property": "relaxed structure and ground state", "method": {"name": "BEEF-vdW", "program": "VASP 6.6.1", "in_general": "The crystal is relaxed with density functional theory in VASP, a plane-wave PAW code, using BEEF-vdW, a nonlocal van der Waals functional that was trained on molecules, solids and surfaces, with spin. DFT starts from a learned potential's guess (PET-MAD or PET-OMat) where that lies near the starting structure, and from the starting structure too where the guess goes far. A few collinear magnetic orders are tried wherever a moment survives, and the relaxation keeps the starting symmetry unless such an order lowers it. All this is at 0 K, for perfectly ordered crystals, without zero-point energy, spin–orbit coupling or a Hubbard U. VASP gives the energies, forces and stresses, and our own optimiser moves the atoms and the cell, with the stress corrected for the finite cutoff."}, "values": {"volume_Å3_per_atom": 19.82, "density_g_per_cm3": 4.4, "formation_energy_eV_per_atom": -1.935, "band_gap_eV": 3.38, "least_direct_gap_eV": 3.38, "magnetic_order": "none"}, "structure": {"cell": {"a": 14.149, "b": 6.125, "c": 9.146}, "sites": [["Rb", "4c", 0.126, 0.25, -0.0025], ["Y", "4c", 0.3999, 0.25, 0.7972], ["Te", "4c", 0.197, 0.25, 0.5091], ["Te", "4c", 0.4293, 0.25, 0.2113], ["O", "4c", 0.3243, 0.25, 0.5739], ["O", "4c", 0.473, 0.25, 0.0176], ["O", "8d", 0.0006, 0.5139, 0.7882], ["O", "8d", 0.2043, 0.0118, 0.3785]], "relaxed_in": "BEEF-vdW", "starting_structure": "a measured one from the Crystallography Open Database", "before_relaxation": {"space_group": "Pnma", "cell": {"a": 13.728, "b": 6.041, "c": 8.632}, "sites": [["Rb", "4c", 0.1349, 0.25, 0.0065], ["Y", "4c", 0.4079, 0.25, 0.7876], ["Te", "4c", 0.1952, 0.25, 0.5048], ["Te", "4c", 0.4224, 0.25, 0.2177], ["O", "4c", 0.3275, 0.25, 0.5574], ["O", "4c", 0.4779, 0.25, 0.0215], ["O", "8d", 0.0092, 0.5141, 0.8013], ["O", "8d", 0.1981, 0.0138, 0.3682]]}}, "measured": ["Measured at 298 K: a = 13.728 Å, b = 6.041 Å and c = 8.632 Å (Kim et al., Inorganic Chemistry, 2014; COD 4341955). The relaxed volume is 10.7% larger. In the measured cell, the relaxed fractional coordinates put every atom within 0.17 Å of its measured place."], "notes_on_the_results": {"notes": ["Relaxed RbY(TeO₃)₂: space group Pnma, 40 atoms in the primitive cell, 19.82 Å³ per atom, 4.40 g/cm³", "Neighbours: Rb has 8 O at 3.02 to 3.22 Å. Y has 6 O at 2.27 to 2.31 Å [YO₆ octahedron]. Te1 and Te2 have 3 O at 1.88 to 1.90 Å [TeO₃ trigonal pyramid]. O1 and O3 have 1 Te at 1.89 to 1.90 Å, 1 Y at 2.29 to 2.31 Å and 2 Rb at 3.02 to 3.22 Å. O2 has 1 Te at 1.88 Å and 1 Y at 2.27 Å. O4 has 1 Te at 1.89 Å, 1 Y at 2.30 Å and 1 Rb at 3.09 Å.", "Formation energy: −1.935 eV per atom, from bcc Rb (space group Im-3m), hcp Y (space group P6_3/mmc), trigonal Te (space group P3_121) and O₂ molecules.", "Magnetism: no moments survive from a start with parallel spins.", "Band gap (BEEF-vdW): 3.38 eV, direct, at Γ."]}, "run_times": {"this_calculation": ["The learned potential PET-MAD, first guess at the structure, which DFT may not use (40 atoms): 11 s on 4 vCPUs (Intel Xeon).", "VASP, BEEF-vdW single point, 2 runs (40 atoms): 7.0 min (8 k-points, spin-polarised, light settings) and 9.6 min (36 k-points) on 32 vCPUs (AMD EPYC).", "The learned potential PET-OMat, finite-difference Hessian to precondition DFT's relaxation (40 atoms): 14 s on 4 vCPUs (AMD EPYC).", "VASP, BEEF-vdW relaxation (40 atoms, 8 k-points, 7 steps): 22 min on 32 vCPUs (AMD EPYC).", "VASP, BEEF-vdW single point with band energies (40 atoms, 12 k-points, bands at 87 k-points): 30 min on 32 vCPUs (AMD EPYC).", "Together these used 36 vCPU-hours."]}}